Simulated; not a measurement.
{"material": "Bi(0001) on SrO(001) (rock salt structure)", "family": "metal films on oxides and halides", "design": {"metal": "Bi(0001)", "substrate": "SrO(001)"}, "interface": "Bi(0001) on SrO(001) (rock salt structure)", "metal_structure": "α-arsenic", "model": "A clean film on a clean face, at 0 K. It is strained to a common cell with at least six of its atoms to a layer, and never to a smaller one or a multiple of that, even where the two lattices match, so it usually meets the face at many different sites. The work of adhesion is the work to part them, or twice the metal's surface energy if that is less. The contact angle follows from it by the Young–Dupré equation.", "method": "r²SCAN+rVV10 with PAW, in the DFT code. The learned potential PET-MAD searched for the face's reconstruction and the film's placing, and DFT relaxed the lowest that it found, with the ceramic's lower half held and the film's outer layers rigid. There is no dipole correction. Each material's crystal, the ceramic's surface energy and the metal's were calculated once beforehand, and aren't among this design's timed runs. The crystals are from the DFT code, and a surface energy whose method isn't given above is from the DFT code.", "check_against_measurements": {"summary": "The work of adhesion was compared with published wetting, mostly read at second hand (Harding 1970, Ogino 1973, Li 1992, Gladkikh 2015, and others). Nearly all is of liquid drops, whose works were divided by 0.78, the median ratio of the liquids' measured tensions to the calculated surface energies. On 46 pairs, changes were 0.73 J/m² off, against 0.84 for predicting none, but changes of substrate alone were no better than predicting none, and Fe, Co and Ni on silica came out about 1 J/m² too low. So the least change is supported only for a change of metal. A single contact angle, fitted to all pairs, does better, at 0.60. Pairs that reacted in the laboratory were left out, though some are allowed here, such as Ti on MgO. The angle was not scored, and the height and the barrier are unchecked. Three pairs that were found later, on Y₂O₃ and BaTiO₃, were missed by 0.4 to 0.6 J/m², and leave those figures nearly as they are. Only 16 of the listed crystals were compared, so the rest are unchecked, as are films of Sb, Bi and compounds.", "properties": {"work of adhesion": {"bar": "missed, with an error in a change of 0.73 J/m² where at most 0.45 was allowed, and 73% of signs right where 80% were needed", "least_change_taken_as_resolved": "0.8 J/m²"}}, "failed": {"a work of adhesion's change between two substrates": "an error in a change of 0.68 J/m², against a bar of 0.45 and 0.60 for predicting no change"}}, "known_limit": "The work to part is the strained film's, while the metal's surface energy is the unstrained one. The contact angle, the cap on the work of adhesion and any interface energy therefore mix the two, and may be biased where the strain changes the film's area by over 5%, as it does in this cell. The size of that bias wasn't calculated.", "warnings": ["To fit the cell, the film is strained by over 7% in one direction, far more than a thick film would hold. The work to part is that strained film's, while the metal's surface energy, which sets the contact angle and caps the work of adhesion, is the unstrained one.", "There is no spin–orbit coupling, which weakens the bonds of metallic bismuth, and lowers the conduction edge of a compound of lead or bismuth."], "work_of_adhesion_J_per_m2": 0.39, "work_to_part_J_per_m2": 0.39, "work_to_part_before_sides_relax_J_per_m2": 0.41, "work_to_part_by_PET_MAD_J_per_m2": 0.2, "given_back_as_sides_relax_J_per_m2": {"film": 0.01, "ceramic": 0.0}, "contact_angle_degrees": null, "metal_surface_energy_J_per_m2": 0.31, "ceramic_surface_energy_mean_of_both_faces_J_per_m2": 0.76, "first_layer_above_highest_ceramic_atom_angstrom": 3.11, "first_layer_to_nearest_ceramic_atom": {"Bi–O": {"least_angstrom": 3.0, "mean_angstrom": 3.35, "film_atoms": 8, "film_atoms_near_the_least": 4, "near_means_within_angstrom": 0.35}, "Bi–Sr": {"least_angstrom": 3.67, "mean_angstrom": 3.72, "film_atoms": 8, "film_atoms_near_the_least": 8, "near_means_within_angstrom": 0.35}}, "in_the_top_angstrom_of_a_cell_of_the_bare_face": "1 Sr and 1 O", "area_angstrom2": 132.1, "film_principal_strains": [0.005, -0.0716], "angle_as_laid_between_film_shortest_in_plane_bond_and_face_shortest_repeat_degrees": 0.0, "k_mesh": [4, 2, 1], "electron_barrier_with_HSE06_edges_eV": 3.0, "ceramic_HSE06_gap_on_its_mesh_eV": 4.79, "barrier_range_over_the_middle_atoms_eV": 0.27, "barrier_definition": "The bulk's HSE06 conduction edge, lined up on the electrostatic potential at the slab's middle atoms, less the slab's r²SCAN+rVV10 Fermi level. The range is the span of those atoms' line-ups. That span is between single sites of a thin, relaxed slab, and isn't the mean's error. In 173 test designs the innermost atoms alone moved the mean by at most about 0.25 eV.", "crystals": ["Bi is indexed in R-3m, with a = 4.521 Å, c = 12.034 Å, as DFT relaxed it. It started from the Crystallography Open Database's entry 9009658, which PET-MAD relaxed first."], "structure_relaxed_by_PET_MAD": {"cell_angstrom": [[7.269, 0.0, 0.0], [0.0, 18.174, 0.0], [0.0, 0.0, 32.517]], "elements": ["O", "O", "O", "O", "O", "O", "O", "O", "O", "O", "Sr", "Sr", "Sr", "Sr", "Sr", "Sr", "Sr", "Sr", "Sr", "Sr", "O", "O", "O", "O", "O", "O", "O", "O", "O", "O", "Sr", "Sr", "Sr", "Sr", "Sr", "Sr", "Sr", "Sr", "Sr", "Sr", "O", "O", "O", "O", "O", "O", "O", "O", "O", "O", "Sr", "Sr", "Sr", "Sr", "Sr", "Sr", "Sr", "Sr", "Sr", "Sr", "O", "O", "O", "O", "O", "O", "O", "O", "O", "O", "Sr", "Sr", "Sr", "Sr", "Sr", "Sr", "Sr", "Sr", "Sr", "Sr", "Bi", "Bi", "Bi", "Bi", "Bi", "Bi", "Bi", "Bi", "Bi", "Bi", "Bi", "Bi", "Bi", "Bi", "Bi", "Bi", "Bi", "Bi", "Bi", "Bi", "Bi", "Bi", "Bi", "Bi", "Bi", "Bi", "Bi", "Bi", "Bi", "Bi", "Bi", "Bi", "Bi", "Bi", "Bi", "Bi", "Bi", "Bi", "Bi", "Bi", "Bi", "Bi", "Bi", "Bi", "Bi", "Bi", "Bi", "Bi"], "positions_angstrom": [[1.817, 1.817, 5.555], [1.817, 5.451, 5.555], [1.817, 9.086, 5.555], [1.817, 12.721, 5.555], [1.817, 16.356, 5.555], [5.452, 1.817, 5.555], [5.452, 5.451, 5.555], [5.452, 9.086, 5.555], [5.452, 12.721, 5.555], [5.452, 16.356, 5.555], [7.269, 18.173, 5.5], [7.269, 3.634, 5.5], [7.269, 7.269, 5.5], [7.269, 10.904, 5.5], [7.269, 14.538, 5.5], [3.635, 18.173, 5.5], [3.635, 3.634, 5.5], [3.635, 7.269, 5.5], [3.635, 10.904, 5.5], [3.635, 14.538, 5.5], [0.0, 0.0, 8.036], [0.0, 3.635, 8.036], [0.0, 7.27, 8.036], [0.0, 10.904, 8.036], [0.0, 14.539, 8.036], [3.635, 0.0, 8.036], [3.635, 3.635, 8.036], [3.635, 7.27, 8.036], [3.635, 10.904, 8.036], [3.635, 14.539, 8.036], [1.817, 1.817, 8.036], [1.817, 5.452, 8.036], [1.817, 9.087, 8.036], [1.817, 12.722, 8.036], [1.817, 16.356, 8.036], [5.452, 1.817, 8.036], [5.452, 5.452, 8.036], [5.452, 9.087, 8.036], [5.452, 12.722, 8.036], [5.452, 16.356, 8.036], [1.824, 1.816, 10.648], [1.82, 5.451, 10.648], [1.82, 9.088, 10.648], [1.824, 12.724, 10.65], [1.824, 16.356, 10.651], [5.458, 1.819, 10.651], [5.459, 5.454, 10.65], [5.458, 9.086, 10.65], [5.456, 12.721, 10.649], [5.455, 16.356, 10.648], [-0.002, -0.0, 10.646], [0.004, 3.632, 10.645], [0.006, 7.269, 10.644], [0.002, 10.906, 10.644], [-0.004, 14.539, 10.648], [3.641, 0.001, 10.645], [3.635, 3.635, 10.646], [3.63, 7.268, 10.646], [3.636, 10.902, 10.644], [3.641, 14.538, 10.645], [0.008, 18.167, 13.109], [0.012, 3.624, 13.112], [0.011, 7.274, 13.112], [0.01, 10.918, 13.109], [0.009, 14.545, 13.114], [3.647, 18.185, 13.113], [3.643, 3.646, 13.109], [3.641, 7.267, 13.11], [3.646, 10.892, 13.107], [3.646, 14.534, 13.113], [1.825, 1.811, 13.236], [1.817, 5.449, 13.253], [1.819, 9.09, 13.247], [1.823, 12.722, 13.23], [1.822, 16.355, 13.232], [5.458, 1.825, 13.247], [5.456, 5.453, 13.231], [5.457, 9.085, 13.231], [5.454, 12.716, 13.247], [5.452, 16.358, 13.255], [10.618, 2.868, 16.728], [6.968, 5.161, 16.771], [10.642, 7.429, 16.711], [6.978, 9.687, 16.76], [10.611, 11.98, 16.75], [7.006, 14.232, 16.708], [10.594, 16.51, 16.771], [7.001, 0.613, 16.711], [5.833, 2.866, 18.422], [9.486, 5.159, 18.395], [5.83, 7.43, 18.453], [9.48, 9.69, 18.415], [5.84, 11.983, 18.416], [9.463, 14.236, 18.454], [5.847, 16.512, 18.387], [9.463, 0.62, 18.439], [5.59, 0.599, 21.393], [9.225, 2.871, 21.393], [5.59, 5.142, 21.393], [9.225, 7.414, 21.393], [5.59, 9.686, 21.393], [9.225, 11.957, 21.393], [5.59, 14.229, 21.393], [9.225, 16.501, 21.393], [11.648, 2.871, 23.006], [8.014, 5.142, 23.006], [11.648, 7.414, 23.006], [8.014, 9.686, 23.006], [11.648, 11.957, 23.006], [8.014, 14.229, 23.006], [11.648, 16.501, 23.006], [8.014, 0.599, 23.006], [6.802, 2.871, 25.404], [10.437, 5.142, 25.404], [6.802, 7.414, 25.404], [10.437, 9.686, 25.404], [6.802, 11.957, 25.404], [10.437, 14.229, 25.404], [6.802, 16.501, 25.404], [10.437, 0.599, 25.404], [5.59, 0.599, 27.017], [9.225, 2.871, 27.017], [5.59, 5.142, 27.017], [9.225, 7.414, 27.017], [5.59, 9.686, 27.017], [9.225, 11.957, 27.017], [5.59, 14.229, 27.017], [9.225, 16.501, 27.017]]}, "structure_relaxed_by_DFT": {"cell_angstrom": [[7.269, 0.0, 0.0], [0.0, 18.174, 0.0], [0.0, 0.0, 32.517]], "elements": ["O", "O", "O", "O", "O", "O", "O", "O", "O", "O", "Sr", "Sr", "Sr", "Sr", "Sr", "Sr", "Sr", "Sr", "Sr", "Sr", "O", "O", "O", "O", "O", "O", "O", "O", "O", "O", "Sr", "Sr", "Sr", "Sr", "Sr", "Sr", "Sr", "Sr", "Sr", "Sr", "O", "O", "O", "O", "O", "O", "O", "O", "O", "O", "Sr", "Sr", "Sr", "Sr", "Sr", "Sr", "Sr", "Sr", "Sr", "Sr", "O", "O", "O", "O", "O", "O", "O", "O", "O", "O", "Sr", "Sr", "Sr", "Sr", "Sr", "Sr", "Sr", "Sr", "Sr", "Sr", "Bi", "Bi", "Bi", "Bi", "Bi", "Bi", "Bi", "Bi", "Bi", "Bi", "Bi", "Bi", "Bi", "Bi", "Bi", "Bi", "Bi", "Bi", "Bi", "Bi", "Bi", "Bi", "Bi", "Bi", "Bi", "Bi", "Bi", "Bi", "Bi", "Bi", "Bi", "Bi", "Bi", "Bi", "Bi", "Bi", "Bi", "Bi", "Bi", "Bi", "Bi", "Bi", "Bi", "Bi", "Bi", "Bi", "Bi", "Bi"], "positions_angstrom": [[1.817, 1.817, 5.555], [1.817, 5.451, 5.555], [1.817, 9.086, 5.555], [1.817, 12.721, 5.555], [1.817, 16.356, 5.555], [5.452, 1.817, 5.555], [5.452, 5.451, 5.555], [5.452, 9.086, 5.555], [5.452, 12.721, 5.555], [5.452, 16.356, 5.555], [7.269, 18.173, 5.5], [7.269, 3.634, 5.5], [7.269, 7.269, 5.5], [7.269, 10.904, 5.5], [7.269, 14.538, 5.5], [3.635, 18.173, 5.5], [3.635, 3.634, 5.5], [3.635, 7.269, 5.5], [3.635, 10.904, 5.5], [3.635, 14.538, 5.5], [0.0, 0.0, 8.036], [0.0, 3.635, 8.036], [0.0, 7.27, 8.036], [0.0, 10.904, 8.036], [0.0, 14.539, 8.036], [3.635, 0.0, 8.036], [3.635, 3.635, 8.036], [3.635, 7.27, 8.036], [3.635, 10.904, 8.036], [3.635, 14.539, 8.036], [1.817, 1.817, 8.036], [1.817, 5.452, 8.036], [1.817, 9.087, 8.036], [1.817, 12.722, 8.036], [1.817, 16.356, 8.036], [5.452, 1.817, 8.036], [5.452, 5.452, 8.036], [5.452, 9.087, 8.036], [5.452, 12.722, 8.036], [5.452, 16.356, 8.036], [1.828, 1.816, 10.649], [1.833, 5.454, 10.655], [1.832, 9.085, 10.653], [1.826, 12.723, 10.65], [1.823, 16.355, 10.654], [5.464, 1.818, 10.65], [5.457, 5.455, 10.654], [5.458, 9.084, 10.652], [5.466, 12.722, 10.651], [5.468, 16.355, 10.654], [0.009, -0.002, 10.616], [0.01, 3.634, 10.61], [0.011, 7.269, 10.612], [0.01, 10.906, 10.609], [0.009, 14.54, 10.619], [3.646, -0.0, 10.61], [3.645, 3.636, 10.614], [3.643, 7.269, 10.622], [3.645, 10.903, 10.61], [3.646, 14.54, 10.611], [0.017, 18.162, 13.114], [0.019, 3.622, 13.079], [0.017, 7.272, 13.075], [0.019, 10.918, 13.083], [0.016, 14.544, 13.132], [3.654, 18.184, 13.078], [3.652, 3.648, 13.103], [3.649, 7.266, 13.151], [3.654, 10.889, 13.088], [3.653, 14.533, 13.076], [1.839, 1.819, 13.167], [1.818, 5.445, 13.184], [1.822, 9.095, 13.178], [1.846, 12.714, 13.169], [1.849, 16.36, 13.177], [5.469, 1.817, 13.173], [5.485, 5.444, 13.176], [5.484, 9.097, 13.171], [5.461, 12.716, 13.174], [5.453, 16.359, 13.186], [11.003, 2.867, 16.282], [7.31, 5.146, 16.384], [11.039, 7.416, 16.149], [7.328, 9.689, 16.358], [10.974, 11.962, 16.337], [7.401, 14.23, 16.184], [10.935, 16.506, 16.395], [7.385, 0.606, 16.247], [6.215, 2.835, 18.015], [9.891, 5.178, 17.916], [6.172, 7.426, 18.043], [9.879, 9.639, 17.952], [6.234, 12.007, 17.977], [9.816, 14.214, 18.048], [6.257, 16.489, 17.908], [9.837, 0.636, 18.036], [5.222, 0.6, 20.631], [8.857, 2.872, 20.631], [5.222, 5.143, 20.631], [8.857, 7.415, 20.631], [5.222, 9.687, 20.631], [8.857, 11.958, 20.631], [5.222, 14.23, 20.631], [8.857, 16.502, 20.631], [11.28, 2.872, 22.244], [7.645, 5.143, 22.244], [11.28, 7.415, 22.244], [7.645, 9.687, 22.244], [11.28, 11.958, 22.244], [7.645, 14.23, 22.244], [11.28, 16.502, 22.244], [7.645, 0.6, 22.244], [6.434, 2.872, 24.642], [10.068, 5.143, 24.642], [6.434, 7.415, 24.642], [10.068, 9.687, 24.642], [6.434, 11.958, 24.642], [10.068, 14.23, 24.642], [6.434, 16.502, 24.642], [10.068, 0.6, 24.642], [5.222, 0.6, 26.255], [8.857, 2.872, 26.255], [5.222, 5.143, 26.255], [8.857, 7.415, 26.255], [5.222, 9.687, 26.255], [8.857, 11.958, 26.255], [5.222, 14.23, 26.255], [8.857, 16.502, 26.255]]}, "notes_on_the_results": {"why_null": "Values of contact_angle_degrees that aren't known to be sound are left out."}, "run_times": ["search of a film's placings with PET-MAD (128 atoms): 77 s on 16 vCPUs (AMD EPYC).", "r²SCAN+rVV10 relaxation of a slab, 5 runs (48 to 128 atoms): 80 to 1,614 s each on 16 vCPUs (AMD EPYC).", "r²SCAN+rVV10 relaxation of a joined cell (128 atoms): 394 s on 32 vCPUs (Intel Xeon).", "r²SCAN+rVV10 relaxation of a bare slab, 2 runs (80 atoms): 160 to 172 s each on 16 vCPUs (AMD EPYC, Intel Xeon).", "r²SCAN+rVV10 relaxation of a bare film in the DFT code, 2 runs (48 atoms): 119 to 152 s each on 16 vCPUs (AMD EPYC).", "r²SCAN+rVV10 single point of a crystal (2 atoms): 3 s on 16 vCPUs (AMD EPYC).", "HSE06 single point of a crystal (2 atoms): 5 s on 16 vCPUs (AMD EPYC).", "r²SCAN+rVV10 single point of a joined cell (128 atoms): 95 s on 32 vCPUs (Intel Xeon)."]}